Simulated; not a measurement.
{"conductor": "Nb (bcc)", "boundary": "Σ5 (110)/(7-10)[001] asymmetric tilt boundary", "disorientation_deg": 36.9, "series": ["The resistance of grain boundaries in Nb (bcc): the misorientation of the (310) twin, on other planes through [001]", "The resistance of the Σ5 (110)/(7-10)[001] asymmetric tilt boundary in cubic conductors"], "method": "Landauer transmission at zero bias between two semi-infinite perfect crystals, from plane-wave PAW DFT in our DFT code, in r²SCAN, PBEsol and LAK (the meta-GGA of Lebeda, Aschebrock and Kümmel), all on one structure. The junction's potential comes from a slab of 121 atoms, with about 15 Å or more of each crystal, k-points that span 38 Å or more, a Gaussian smearing of 0.1 eV and no search for lower electronic states. Each crystal's potential comes from a bulk run of its own. The plane waves fade out smoothly around 330 eV in r²SCAN, 300 eV in PBEsol and 570 eV in LAK. The conductance per area, G, is averaged over the electrons' energies at 300 K, with the atoms at rest, and is summed over 645 inequivalent k-points in r²SCAN, which the program refined. With G₁ and G₂ the perfect crystals' ballistic conductances, the specific resistance is 1/G − (1/G₁ + 1/G₂)/2, a formula that takes the arriving electrons' directions to be randomised. 1 fΩ m² is 10⁻¹⁵ Ω m². In r²SCAN, PBEsol and LAK we left out the program's second self-consistent run, at 300 K and on refined k-points.", "structure_found_by": "The clean boundary is flat, ordered and at 0 K. 7,820 trials on interatomic potentials, ranked by the learned potential PET-MAD, proposed its forms. r²SCAN relaxed the best in a periodic bicrystal, whose boundaries are about 13 Å apart, and this is the lowest that ended soundly, or the simplest that ties with it. It was then set between two perfect crystals at r²SCAN's lattice, which were held at the offset of that bicrystal's grains, and r²SCAN relaxed the 28 Å between them again, in a slab with about 7 Å or more of each.", "tests": "On 15 ordered grain boundaries in 11 conductors, 25 Å of each crystal in the slab changed the resistance by at most 0.5%. Relaxing a region about 10 Å thicker around each of those boundaries changed its resistance by at most 2%. As a second code, SIESTA with TBtrans repeated 200 of our smaller ordered boundaries in PBEsol, on the same structures and by the same formula. Of those, 95 had a guest, and 183 were drawn at random. It gave no result on 2 more. Our DFT code's whole resistance differed from SIESTA's by a median 1.3%, and by at most 20%.", "lab_check": "This method missed its lab check. As a share of what measured polycrystals show for each boundary crossed, which is itself uncertain by up to twofold, the median resistance of clean coincidence boundaries was about 90% in Al, 20% in Cu and 20% in Ni. Against less certain measurements it was about 50% in Au and 80% in Mo. Aluminium's coherent twin resisted 9 times as much as in its one measurement, in each of two programs. Earlier studies by this method missed too, as real boundaries in bulk metals resisted more than the calculated ones.", "doubts": ["Some of these results are doubtful; see the notes after them."], "results": {"r²SCAN": {"specific_resistance_fOhm_m2": 0.637, "conductance_per_fOhm_m2": 0.8603, "perfect_crystal's_ballistic_conductance_per_fOhm_m2": {"lower grain": 1.88, "upper grain": 1.93}, "percent_of_channels_reflected": {"lower grain": 54.1, "upper grain": 55.4}, "percent_that_must_reflect_for_want_of_a_channel_at_the_same_wavevector_of_this_cell": {"lower grain": 4.0, "upper grain": 7.0}, "program's_estimate_of_the_k_sum's_error_in_the_conductance_percent": 0.6}, "PBEsol": {"specific_resistance_fOhm_m2": 0.612, "conductance_per_fOhm_m2": 0.8823, "perfect_crystal's_ballistic_conductance_per_fOhm_m2": {"lower grain": 1.89, "upper grain": 1.94}, "percent_of_channels_reflected": {"lower grain": 53.4, "upper grain": 54.6}, "percent_that_must_reflect_for_want_of_a_channel_at_the_same_wavevector_of_this_cell": {"lower grain": 4.0, "upper grain": 7.0}, "program's_estimate_of_the_k_sum's_error_in_the_conductance_percent": 0.7}, "LAK": {"specific_resistance_fOhm_m2": 0.667, "conductance_per_fOhm_m2": 0.8334, "perfect_crystal's_ballistic_conductance_per_fOhm_m2": {"lower grain": 1.85, "upper grain": 1.91}, "percent_of_channels_reflected": {"lower grain": 54.9, "upper grain": 56.3}, "percent_that_must_reflect_for_want_of_a_channel_at_the_same_wavevector_of_this_cell": {"lower grain": 5.0, "upper grain": 8.0}, "program's_estimate_of_the_k_sum's_error_in_the_conductance_percent": 0.7}}, "range_across_methods_as_percent_of_their_mean": 8.6, "resistivity_that_one_such_boundary_across_a_line_every_10_nm_would_add_uOhm_cm": {"r²SCAN": 6.37, "PBEsol": 6.12, "LAK": 6.67}, "copper_calculated_likewise": {"boundary": "Σ5 (210)[001] symmetric tilt boundary", "specific_resistance_fOhm_m2": {"r²SCAN": 0.142, "PBEsol": 0.14, "LAK": 0.146}, "this_boundary's_over_that": {"r²SCAN": 4.5, "PBEsol": 4.4, "LAK": 4.6}}, "the_boundary": {"about": "In r²SCAN, for the clean boundary in the periodic bicrystal. A bond joins atoms within 3.99 Å. An atom is disturbed if its neighbours lie, as a root mean square, over a tenth of the shortest bond from their places in either grain. The grains are distorted even in their middles, so the bicrystal's two boundaries interact. ", "lattice_constants_A": [3.303, 3.303, 3.303], "energy_J_m2": 1.3, "excess_volume_A3_per_A2": 0.2, "repeat's_area_A2": 38.6, "the_boundary's_plane_is": "no mirror or glide plane", "disturbed_atoms_per_nm2": 33.7, "net_bonds_missing_per_nm2": 5.2, "shortest_distances_A": {"bicrystal": {"Nb–Nb": 2.57}, "bulk": {"Nb–Nb": 2.86}}}, "its_electrons": {"method": "r²SCAN", "percent_reflected_at_0.15_eV_below_the_Fermi_level_at_it_and_0.15_eV_above": [56, 55, 55], "least_and_most_Bader_charge_e": {"between_the_crystals": {"Nb": [-0.33, 0.14]}, "in_the_lower_crystal": {"Nb": -0.01}}}, "structure": {"repeat_in_the_plane_A": [[3.3034, 0.0, 0.0], [-1.6517, 11.6794, 0.0]], "lower_crystal": {"fills_the_heights_below_A": -2.354, "vectors_A": [[1.6517, -2.3359, 0.0], [1.6517, 2.3359, 0.0], [-1.6517, 0.0, 2.3359]], "atoms_A": [["Nb", 0.826, 1.168, 5.822]]}, "atoms_between_A": [["Nb", 2.477, 1.157, -1.183], ["Nb", 0.824, 3.493, -1.188], ["Nb", -0.827, 5.835, -1.19], ["Nb", 0.826, 8.177, -1.186], ["Nb", -0.826, 10.508, -1.186], ["Nb", 0.825, 1.155, 1.156], ["Nb", 2.472, 3.491, 1.142], ["Nb", 0.821, 5.829, 1.133], ["Nb", -0.823, 8.164, 1.144], ["Nb", 0.829, 10.499, 1.154], ["Nb", 2.478, 1.149, 3.495], ["Nb", 0.811, 3.496, 3.479], ["Nb", -0.839, 5.831, 3.476], ["Nb", 0.828, 8.153, 3.485], ["Nb", -0.814, 10.484, 3.5], ["Nb", 2.458, 3.523, 5.811], ["Nb", 0.823, 1.168, 5.811], ["Nb", 0.802, 5.811, 5.829], ["Nb", 0.832, 10.465, 5.825], ["Nb", -0.831, 8.119, 5.836], ["Nb", 2.449, 1.143, 8.109], ["Nb", -0.863, 10.467, 8.13], ["Nb", 0.813, 3.514, 8.17], ["Nb", 0.801, 8.144, 8.189], ["Nb", 2.457, 5.792, 8.207], ["Nb", 0.741, 1.176, 10.346], ["Nb", -0.884, 8.103, 10.468], ["Nb", 0.713, 10.451, 10.518], ["Nb", 2.473, 3.462, 10.583], ["Nb", 0.871, 5.768, 10.582], ["Nb", 2.306, 0.808, 12.505], ["Nb", 0.624, 8.557, 12.652], ["Nb", -0.426, 5.767, 12.937], ["Nb", 0.695, 3.175, 12.981], ["Nb", -1.11, 10.745, 13.879], ["Nb", 1.896, 7.623, 14.687], ["Nb", 1.845, 4.441, 15.005], ["Nb", 2.085, 1.223, 15.179], ["Nb", 0.381, 9.607, 15.856], ["Nb", 0.191, 6.272, 16.466], ["Nb", 0.314, 2.984, 16.72], ["Nb", -1.283, 11.455, 17.136], ["Nb", 1.924, 8.192, 17.8], ["Nb", 1.887, 4.871, 18.22], ["Nb", 1.975, 1.6, 18.516], ["Nb", 0.299, 10.061, 19.114], ["Nb", 0.243, 6.784, 19.69], ["Nb", 0.269, 3.473, 20.02], ["Nb", 0.305, 0.223, 20.443], ["Nb", 1.914, 8.651, 21.031], ["Nb", 1.897, 5.371, 21.471], ["Nb", 1.933, 2.085, 21.855], ["Nb", 0.278, 10.512, 22.378], ["Nb", 0.252, 7.244, 22.895], ["Nb", 0.26, 3.968, 23.3], ["Nb", 0.275, 0.711, 23.749], ["Nb", 1.916, 9.127, 24.27], ["Nb", 1.91, 5.837, 24.738], ["Nb", 1.918, 2.573, 25.167]], "upper_crystal": {"fills_the_heights_above_A": 25.41, "vectors_A": [[-3.3034, 0.0, 0.0], [-1.6517, -11.6794, 0.0], [0.0, -3.2702, 0.4672]], "atoms_A": [["Nb", 1.918, -1.622, 19.103]]}}, "notes_on_the_results": {"doubts": ["The bicrystal in which it was searched was distorted even in its grains' middles, so thicker grains may have another form."]}, "run_times": ["r²SCAN relaxation between two leads, in our DFT code (89 atoms): 310 s on 32 vCPUs (AMD EPYC 9755).", "r²SCAN transmission in our DFT code (121 atoms): 2,889 s on 32 vCPUs (AMD EPYC 9755).", "PBEsol transmission in our DFT code (121 atoms): 2,728 s on 32 vCPUs (AMD EPYC 9755).", "LAK transmission in our DFT code (121 atoms): 5,981 s on 32 vCPUs (Intel Xeon)."]}